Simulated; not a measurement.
{"formula": "LaRhSi", "space_group": "Pnma", "property": "electric field gradients and quadrupole couplings", "method": {"name": "r²SCAN", "program": "dft", "known_error": "In our tests on 74 crystals, 83 quadrupole couplings of various elements lay typically 10% from the measured ones, and within 25% four times in five, though small ones can be far off."}, "notes": ["The gradients are for atoms at rest. Vzz is the tensor's principal value of largest size. A coupling is the size of eQVzz/h, for the isotope's tabulated quadrupole moment Q (Stone, IAEA, INDC(NDS)-0833, 2021)."], "caution": "Some of these results are doubtful; see the notes after them.", "values": {"sites": {"La": {"Vzz_1e21_V_per_m2": -12.2, "asymmetry": 0.52, "Vzz_axis": "at 82° to its shortest bond (to Rh)", "isotope": "139La", "quadrupole_coupling_size_MHz": 60.6, "highest_NQR_line_MHz": 12.6}, "Rh": {"Vzz_1e21_V_per_m2": -4.18, "asymmetry": 0.9}, "Si": {"Vzz_1e21_V_per_m2": -2.42, "asymmetry": 0.24}}}, "structure": {"cell": {"a": 7.489, "b": 4.528, "c": 6.91}, "sites": [["La", "4c", 0.0193, 0.25, 0.1644], ["Rh", "4c", 0.3646, 0.25, 0.9214], ["Si", "4c", 0.186, 0.25, 0.6122]], "relaxed_in": "r²SCAN", "starting_structure": "a calculated one from the Open Quantum Materials Database"}, "ground_state": {"method": "r²SCAN", "program": "dft", "energy_above_hull_meV_per_atom": 77, "magnetic_order": "none"}, "notes_on_the_results": {"notes": ["At Rh and Si, a coarser mesh of k-points may change the gradient by up to a quarter, or by 0.04 × 10²¹ V/m² where it is small.", "Where the asymmetry is near 1, Vzz's sign and axis say little.", "The remaining notes are on the crystal's structure and ground state.", "The crystal lies 77 meV per atom above another structure of this formula, one from the Materials Project in space group P2_13."]}, "run_times": {"this_property": ["r²SCAN single point with electric field gradients, 2 runs (12 atoms): 13 s (400 k-points) and 16 s (840 k-points) on 16 vCPUs (Intel Xeon)."]}}